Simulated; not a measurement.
{"formula": "ZnPt(CN)4", "space_group": "P4_2/mcm", "property": "refractive index and optical absorption", "method": {"name": "r²SCAN by independent particles, moved to HSE06's gap, without excitons, local fields, phonons or spin–orbit coupling", "program": "dft", "known_error": "In our tests on 54 crystals with direct gaps over 1.2 eV, it missed the refractive index measured below the gap by 3% on average, while Abbe numbers were about a quarter too high, and absorption near the edge was often only half the measured."}, "notes": ["If p, d or f levels of Pt form a band edge, spin–orbit coupling mixes them, which can brighten a weak or forbidden transition, though not one that parity forbids.", "The onsets share the error of HSE06's gap. In our tests on nine compounds of Pd, Pt or Ir without moments, none an oxide, fluoride or chloride, HSE06 missed the measured gap by 0.3 eV on average, either way.", "The remaining notes are on the crystal's structure and ground state.", "The gap in r²SCAN is typically 20 to 30% too narrow, by our tests.", "With spin–orbit coupling a gap in r²SCAN is usually too narrow, so it needn't be nearer the real one than the gap without."], "caution": "Some of these results are doubtful; see the notes after them.", "structure": {"cell": {"a": 5.357, "c": 13.429}, "sites": [["Zn", "2b", 0, 0, 0.25], ["Pt", "2c", 0.5, 0.5, 0], ["C", "8o", 0.3154, 0.3154, 0.1033], ["N", "8o", 0.2055, 0.2055, 0.1631]], "relaxed_in": "r²SCAN", "starting_structure": "a measured one from the Crystallography Open Database"}, "values": {"refractive_index_at_long_wavelengths": 1.7, "electronic_permittivity": 2.88, "refractive_index_at_589_nm": 1.73, "refractive_index_at_589_nm_by_polarisation": {"across c": 1.68, "along c": 1.82}, "birefringence_at_long_wavelengths": 0.137, "birefringence_at_589_nm": 0.146, "abbe_number": 31, "onset_of_direct_absorption_at_1_per_μm_eV": 5.58, "onset_above_band_gap_eV": 0.06, "onset_of_direct_absorption_at_10_per_μm_eV": 5.6, "direct_absorption_at_589_nm_per_μm": 0, "efficiency_of_an_ideal_solar_cell_0.5_μm_thick_by_direct_absorption_percent": 0.0}, "ground_state": {"method": "r²SCAN", "program": "dft", "energy_above_hull_meV_per_atom": 225, "magnetic_order": "none"}, "notes_on_the_results": {"notes": ["Every transition is moved up by 1.05 eV, which makes the least direct gap 5.58 eV, as in HSE06. The band gap in HSE06 is 5.52 eV, and without phonons nothing is absorbed between the two.", "The transition across r²SCAN's least direct gap, at A, is weak: its Kane energy 2|p|²/m is 0.46 eV, as a mean over polarisations (0.70 across c and 0.00 along c). Several states lie at each end, and the Kane energy is summed over those at one end. The first transition at that point whose mean Kane energy is 1 eV or more lies 0.28 eV higher. But absorption is strong just above that gap, so the transition across the least direct gap doesn't describe the edge.", "The polarisations' onsets lie close together: their spread, from where one reaches 1 per μm to where all do, is 0.03 eV.", "Up to 13 eV, the mean ε₂, smoothed, has peaks of 8.2 at 6.0 eV and 5.1 at 8.4 eV.", "Spin–orbit coupling, which is left out, narrows the least direct gap by 0.35 eV, and may move the onsets by as much."]}, "run_times": {"this_property": ["HSE06 single point with band energies (20 atoms, 16 k-points, bands at 3 k-points): 13 s on 16 vCPUs (AMD EPYC).", "r²SCAN single point with independent-particle optics, 2 runs (20 atoms, 64 k-points): 20 s (1 k-point for the optics, 55 empty bands) and 5.4 min (85 empty bands) on 4 vCPUs (AMD EPYC).", "Together these used 26 vCPU-minutes."]}}